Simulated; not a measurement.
{"formula": "Ca5P3F", "space_group": "P6_3/mcm", "property": "infrared spectrum", "method": {"name": "r²SCAN, from the harmonic vibrations at Γ and the Born charges", "program": "dft", "known_error": "In our tests of r²SCAN on 200 measured infrared and Raman lines of 41 crystals, half of the frequencies were within 1.6% and nine in ten within 7%, soft ones worst, but no intensity was compared with a measurement."}, "notes": ["Only a few kinds of bond are examined in naming a mode's motion, so it may also stretch others.", "The lines are at their harmonic, transverse frequencies, and a negative one is imaginary. Stability away from Γ wasn't calculated. Intensities are areas, averaged over directions and for a mole of the formula as it's written. A relative one has the largest as 100, and is null where symmetry forbids the line. Brackets give the direction of the field that is absorbed. Only the main shares of the kinetic energy are given."], "caution": "Some of these results are doubtful; see the notes after them.", "structure": {"cell": {"a": 8.237, "c": 6.509}, "sites": [["Ca", "4d", "1/3", "2/3", 0], ["Ca", "6g", 0.2468, 0, 0.25], ["P", "6g", 0.6086, 0, 0.25], ["F", "2b", 0, 0, 0]], "relaxed_in": "r²SCAN", "starting_structure": "a calculated one from the Open Quantum Materials Database"}, "values": {"infrared_active_lines": 8, "strongest_line_cm-1": null, "as_calculated_for_the_unstable_structure": {"strongest_line_cm-1": 275, "its_intensity_km_per_mol": 1502, "total_intensity_km_per_mol": 5273, "highest_polar_longitudinal_frequency_cm-1": 370, "lines": [{"frequency_cm-1": -31, "symmetry": "E1g", "relative_intensity": null, "raman_active": true, "kinetic_energy": "Ca 95%"}, {"frequency_cm-1": 9, "symmetry": "A2u (∥ c)", "relative_intensity": 55, "raman_active": false, "kinetic_energy": "Ca 56%, F 25%, P 19%", "motion": "stretches Ca–F"}, {"frequency_cm-1": 77, "symmetry": "A2u (∥ c)", "relative_intensity": 0, "raman_active": false, "kinetic_energy": "F 69%, Ca 16%, P 15%", "motion": "stretches Ca–F"}, {"frequency_cm-1": 79, "symmetry": "E2u", "relative_intensity": null, "raman_active": false, "kinetic_energy": "Ca 84%"}, {"frequency_cm-1": 99, "symmetry": "B1u", "relative_intensity": null, "raman_active": false, "kinetic_energy": "F 48%, Ca 42%", "motion": "stretches Ca–F"}, {"frequency_cm-1": 115, "symmetry": "E2g", "relative_intensity": null, "raman_active": true, "kinetic_energy": "Ca 98%"}, {"frequency_cm-1": 136, "symmetry": "E2u", "relative_intensity": null, "raman_active": false, "kinetic_energy": "P 71%, F 26%"}, {"frequency_cm-1": 151, "symmetry": "B1g", "relative_intensity": null, "raman_active": false, "kinetic_energy": "Ca 100%"}, {"frequency_cm-1": 151, "symmetry": "E1g", "relative_intensity": null, "raman_active": true, "kinetic_energy": "Ca 90%"}, {"frequency_cm-1": 152, "symmetry": "E1u (⊥ c)", "relative_intensity": 56, "raman_active": false, "kinetic_energy": "Ca 51%, F 43%", "motion": "stretches Ca–F"}, {"frequency_cm-1": 157, "symmetry": "E2g", "relative_intensity": null, "raman_active": true, "kinetic_energy": "Ca 77%, P 23%"}, {"frequency_cm-1": 162, "symmetry": "E2u", "relative_intensity": null, "raman_active": false, "kinetic_energy": "Ca 93%"}, {"frequency_cm-1": 164, "symmetry": "B2g", "relative_intensity": null, "raman_active": false, "kinetic_energy": "Ca 85%, P 15%"}, {"frequency_cm-1": 173, "symmetry": "A2g", "relative_intensity": null, "raman_active": false, "kinetic_energy": "Ca 63%, P 37%"}, {"frequency_cm-1": 185, "symmetry": "E1u (⊥ c)", "relative_intensity": 10, "raman_active": false, "kinetic_energy": "Ca 73%, F 20%"}, {"frequency_cm-1": 187, "symmetry": "A2u (∥ c)", "relative_intensity": 41, "raman_active": false, "kinetic_energy": "Ca 64%, P 35%"}, {"frequency_cm-1": 211, "symmetry": "E2u", "relative_intensity": null, "raman_active": false, "kinetic_energy": "F 65%, Ca 19%, P 16%"}, {"frequency_cm-1": 211, "symmetry": "E1g", "relative_intensity": null, "raman_active": true, "kinetic_energy": "P 86%"}, {"frequency_cm-1": 218, "symmetry": "B2u", "relative_intensity": null, "raman_active": false, "kinetic_energy": "Ca 88%"}, {"frequency_cm-1": 225, "symmetry": "E1u (⊥ c)", "relative_intensity": 48, "raman_active": false, "kinetic_energy": "P 45%, Ca 43%"}, {"frequency_cm-1": 231, "symmetry": "B1u", "relative_intensity": null, "raman_active": false, "kinetic_energy": "Ca 55%, F 45%"}, {"frequency_cm-1": 234, "symmetry": "B2g", "relative_intensity": null, "raman_active": false, "kinetic_energy": "P 85%, Ca 15%"}, {"frequency_cm-1": 243, "symmetry": "A2g", "relative_intensity": null, "raman_active": false, "kinetic_energy": "Ca 63%, P 37%"}, {"frequency_cm-1": 244, "symmetry": "E2g", "relative_intensity": null, "raman_active": true, "kinetic_energy": "Ca 56%, P 44%"}, {"frequency_cm-1": 244, "symmetry": "A1g", "relative_intensity": null, "raman_active": true, "kinetic_energy": "Ca 98%"}, {"frequency_cm-1": 248, "symmetry": "E2g", "relative_intensity": null, "raman_active": true, "kinetic_energy": "P 82%, Ca 18%"}, {"frequency_cm-1": 251, "symmetry": "B1u", "relative_intensity": null, "raman_active": false, "kinetic_energy": "P 82%"}, {"frequency_cm-1": 274, "symmetry": "A1g", "relative_intensity": null, "raman_active": true, "kinetic_energy": "P 98%"}, {"frequency_cm-1": 275, "symmetry": "E1u (⊥ c)", "relative_intensity": 100, "raman_active": false, "kinetic_energy": "Ca 53%, P 37%"}, {"frequency_cm-1": 284, "symmetry": "A2g", "relative_intensity": null, "raman_active": false, "kinetic_energy": "Ca 74%, P 26%"}, {"frequency_cm-1": 293, "symmetry": "B2u", "relative_intensity": null, "raman_active": false, "kinetic_energy": "P 88%"}, {"frequency_cm-1": 293, "symmetry": "B1u", "relative_intensity": null, "raman_active": false, "kinetic_energy": "Ca 92%"}, {"frequency_cm-1": 294, "symmetry": "E1u (⊥ c)", "relative_intensity": 40, "raman_active": false, "kinetic_energy": "P 76%, Ca 15%"}, {"frequency_cm-1": 309, "symmetry": "E2g", "relative_intensity": null, "raman_active": true, "kinetic_energy": "Ca 52%, P 48%"}]}}, "ground_state": {"method": "r²SCAN", "program": "dft", "energy_above_hull_meV_per_atom": 0, "magnetic_order": "none"}, "notes_on_the_results": {"notes": ["By symmetry, the optical modes are 2A1g + 3E1g + 5E2g, seen in Raman spectra alone; 3A2u + 5E1u, seen in infrared spectra alone; and 3A2g + B1g + 4B1u + 2B2g + 2B2u + 4E2u, seen in neither.", "No line or strength counts as a value, since the structure is unstable.", "The Born charges, as means over directions and each element's atoms, are 2.26 for Ca, −3.14 for P and −1.87 for F.", "An imaginary frequency means that in r²SCAN the crystal would distort along that vibration. Moving the atoms along the vibration at 31i cm⁻¹ would lower the space group to C2/c or C2/m, or further, depending on how its components are combined.", "The polar mode at 9 cm⁻¹ is so soft that a small error in the forces would move it far.", "The remaining notes are on the crystal's structure and ground state.", "At its size, the gap in r²SCAN is typically 20 to 40% too narrow, by our tests, and can be under half the real one."]}, "run_times": {"this_property": ["r²SCAN DFPT Γ-point phonons, permittivity and Born charges with their ground state (18 atoms, 80 k-points, 252-point k-mesh for the density and further k-points of its own for the field's response): 54 s on 16 vCPUs (AMD EPYC).", "r²SCAN DFPT Γ-point phonons with their ground state (18 atoms, 288 k-points): 3.5 min on 16 vCPUs (Intel Xeon).", "Together these used 70 vCPU-minutes."]}}